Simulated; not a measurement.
{"formula": "Si3N4", "space_group": "P6_3/m", "property": "a dopant's or impurity's charge states, levels and formation energy", "of": {"defect": "C on Si's site"}, "series": ["Guests on Si's site in Si3N4 (P6_3/m)", "C on Si's site in different crystals"], "results": {"r²SCAN": {"method": {"name": "r²SCAN supercell at one k-point, searched from several starting structures in PBEsol, with more supplied afterwards, corrected for its size, and set against HSE06's band edges, with the energies of the states that are stable or nearly so from a larger supercell of 168 atoms", "program": "VASP 6.6.1 for the supercells and the alignment of the band edges, and our DFT code for the host's permittivities, gap in HSE06 and competing phases, with our own scripts for the search, the relaxations and the size correction", "known_error": "As it's run here, against 16 measured levels of s and p elements on a site (12 in Si or Ge), this method was 0.09 eV off on average, or 7% of the gap (34% at worst), where guessing mid-gap is 31% off. That passed our mark. It gave no value for 2 more. The tests of the method as it's run here weren't blind: the calculation, and our rules for which values count, were refined after results on those cases had been seen, though nothing was fitted to them. Localised holes have come out as much as 0.8 eV too deep, which for Zn in Ga₂O₃ was 108% of the measured depth. Formation energies were checked only for 8 interstitial 3d metals in Si, and were 0.43 eV (16%) from measured ones on average, and mostly too low.", "formation_energies": "They are VASP's, all raised by 0.01 eV, which is our DFT code's difference from it on single points at a charge of 0, each with its own elements. That is because VASP's PAW files here are lighter."}, "values": {"host_band_gap_in_HSE06_eV": 5.77, "stable_charges": [1, 0, -1, -2, -3, -4], "further_charges_may_be_stable": true, "transition_levels": [{"charges": "+1/0", "rests_on": "the carrier's orbital in the distorted cell without it, which avoids self-interaction", "above_valence_band_eV": 0.8, "below_conduction_band_eV": 4.96, "kind": "hole localised at the defect"}, {"charges": "0/-1", "above_valence_band_eV": 4.23, "below_conduction_band_eV": 1.54}, {"charges": "-1/-2", "above_valence_band_eV": 4.37, "below_conduction_band_eV": 1.4}, {"charges": "-2/-3", "above_valence_band_eV": 5.2, "below_conduction_band_eV": 0.56}, {"charges": "-3/-4", "above_valence_band_eV": 5.6, "below_conduction_band_eV": 0.17}], "formation_energy_with_fermi_level_at_valence_band_top_eV": {"+1": 3.56, "0": 4.37, "-1": 8.59, "-2": 12.96, "-3": 18.16, "-4": 23.76}, "formation_energy_with_fermi_level_in_mid_gap_eV": 4.37, "growth_for_these_energies": {"favours_the_defect": "most", "chemical_potentials_from_elements_at_0_K_eV": {"C": 0.0, "Si": -1.6}, "in_equilibrium_with": ["elemental C", "N₂ gas at 1000 K and 1 bar"]}, "unpaired_electrons": {"+1": 1, "0": 0, "-1": 1, "-2": 0, "-3": 1, "-4": 0}}, "bader_charges": {"method": "Bader's partition of r²SCAN's density in our DFT code, on VASP's structures and spins, in units of e. They are usually much smaller than formal charges.", "by_the_cell's_charge": {"0": {"guest": 1.18, "atom_that_it_replaces": 3.22, "nearest_neighbours": [{"element": "N", "count": 4, "mean_charge": -1.89, "in_the_perfect_crystal": -2.41}]}, "−1": {"guest": 1.07, "atom_that_it_replaces": 3.22, "nearest_neighbours": [{"element": "N", "count": 3, "mean_charge": -1.95, "in_the_perfect_crystal": -2.41}]}, "−2": {"guest": 0.42, "atom_that_it_replaces": 3.22, "nearest_neighbours": [{"element": "N", "count": 3, "mean_charge": -1.97, "in_the_perfect_crystal": -2.41}]}, "−3": {"guest": 0.08, "atom_that_it_replaces": 3.22, "nearest_neighbours": [{"element": "N", "count": 2, "mean_charge": -2.02, "in_the_perfect_crystal": -2.41}]}, "−4": {"guest": -0.77, "atom_that_it_replaces": 3.22, "nearest_neighbours": [{"element": "N", "count": 2, "mean_charge": -1.96, "in_the_perfect_crystal": -2.41}]}}}, "second_code": {"method": "Our DFT code repeated the stable states in r²SCAN as single points on VASP's structures and spins, with its own PAW files and its own energies of the elements. It then searched each for a lower electronic state, with the spin free and the atoms held. The structures, the band edges, any change in a larger supercell and any hydrogen-like estimate are taken from the first calculation, so those aren't checked. For a localised carrier only the closed shell at its structure was repeated, since its energy is taken from that.", "levels_above_valence_band": {"(+1/0)": {"VASP_eV": 0.8, "dft_eV": 0.83, "difference_as_percent_of_the_gap": 0.6}, "(0/−1)": {"VASP_eV": 4.23, "dft_eV": 4.24, "difference_as_percent_of_the_gap": 0.2}, "(−1/−2)": {"VASP_eV": 4.37, "dft_eV": 4.34, "difference_as_percent_of_the_gap": -0.5}, "(−2/−3)": {"VASP_eV": 5.2, "dft_eV": 5.2, "difference_as_percent_of_the_gap": 0.0}, "(−3/−4)": {"VASP_eV": 5.6, "dft_eV": 5.53, "difference_as_percent_of_the_gap": -1.1}}, "formation_energy_from_the_elements_in_mid_gap": {"VASP_eV": 5.96, "dft_eV": 5.97, "difference_as_percent": 0.1}, "search_by_charge": {"0": "It found no state more than 0.05 eV lower.", "−1": "It found no state more than 0.05 eV lower.", "−2": "It found no state more than 0.05 eV lower.", "−3": "It found no state more than 0.05 eV lower.", "−4": "It found no state more than 0.05 eV lower."}}, "g0w0": {"method": "Our DFT code ran G₀W₀ from r²SCAN, without spin–orbit coupling, on the host's own cell, with a k-mesh of 5×2×2, and on the defect's closed shells, with the supercell's 84 sites and one k-point. A closed shell's quasiparticle gives the level with the atoms held, and our own code corrects that for the cell's size, taking its charge as a point. VASP's energy of the relaxation that follows is added where an electron leaves, and subtracted where one arrives. A level that takes several electrons at once is the mean of its steps. These levels weren't converged in the cell's size or checked against measurements, and a d or f level can depend strongly on the functional from which G₀W₀ starts.", "host's_gap_eV": 6.63, "levels": {"(0/−1)": {"r²SCAN's_level_as_percent_of_HSE06's_gap": 73, "G₀W₀'s_level_above_its_valence_band_eV": 4.84, "as_percent_of_its_gap": 73, "steps": [{"from_charge": 0, "to_charge": -1, "G₀W₀'s_level_with_the_atoms_held_eV": 6.33, "r²SCAN's_relaxation_energy_eV": 1.52, "change_in_a_larger_supercell_eV": 0.04}]}, "(−1/−2)": {"r²SCAN's_level_as_percent_of_HSE06's_gap": 76, "G₀W₀'s_level_above_its_valence_band_eV": 4.63, "as_percent_of_its_gap": 70, "steps": [{"from_charge": -2, "to_charge": -1, "G₀W₀'s_level_with_the_atoms_held_eV": 2.74, "r²SCAN's_relaxation_energy_eV": 1.85, "change_in_a_larger_supercell_eV": 0.05}]}, "(−2/−3)": {"r²SCAN's_level_as_percent_of_HSE06's_gap": 90, "G₀W₀'s_level_above_its_valence_band_eV": 5.97, "as_percent_of_its_gap": 90, "steps": [{"from_charge": -2, "to_charge": -3, "G₀W₀'s_level_with_the_atoms_held_eV": 7.74, "r²SCAN's_relaxation_energy_eV": 1.95, "change_in_a_larger_supercell_eV": 0.18}]}, "(−3/−4)": {"r²SCAN's_level_as_percent_of_HSE06's_gap": 97, "G₀W₀'s_level_above_its_valence_band_eV": 5.82, "as_percent_of_its_gap": 88, "steps": [{"from_charge": -4, "to_charge": -3, "G₀W₀'s_level_with_the_atoms_held_eV": 3.73, "r²SCAN's_relaxation_energy_eV": 2.23, "change_in_a_larger_supercell_eV": -0.14}]}}}}, "HSE06": {"method": {"name": "HSE06 supercell at one k-point, with the atoms relaxed from where r²SCAN left them after a search in PBEsol, and from the structures that were supplied afterwards, and corrected for its size, with r²SCAN's changes of energy in a larger supercell of 168 atoms", "program": "Our DFT code, after the semilocal runs in VASP 6.6.1, with our own scripts for the search, the relaxations and the size correction", "known_error": "As it's run here, against 18 measured levels of s and p elements on a site (13 in Si or Ge), this method was 0.08 eV off on average, or 9% of the gap (36% at worst), and mostly too high, where guessing mid-gap is 32% off. That passed our mark. The tests of the method as it's run here weren't blind: the calculation, and our rules for which values count, were refined after results on those cases had been seen, though nothing was fitted to them. It usually binds a localised hole less deeply than the study in r²SCAN does."}, "values": {"host_band_gap_eV": 5.77, "stable_charges": [1, 0, -2, -3, -4], "further_charges_may_be_stable": true, "transition_levels": [{"charges": "+1/0", "above_valence_band_eV": 0.44, "below_conduction_band_eV": 5.33}, {"charges": "0/-2", "above_valence_band_eV": 4.25, "below_conduction_band_eV": 1.51}, {"charges": "-2/-3", "above_valence_band_eV": 5.26, "below_conduction_band_eV": 0.5}, {"charges": "-3/-4", "above_valence_band_eV": 5.45, "below_conduction_band_eV": 0.32}]}}, "DD-RSH-CAM": {"method": {"name": "DD-RSH-CAM supercell at one k-point, with the atoms relaxed from where r²SCAN left them after a search in PBEsol, and from the structures that were supplied afterwards, and corrected for its size, with r²SCAN's changes of energy in a larger supercell of 168 atoms", "program": "Our DFT code, after the semilocal runs in VASP 6.6.1, with our own scripts for the search, the relaxations and the size correction", "known_error": "As it's run here, against 16 measured levels of s and p elements on a site (13 in Si or Ge), this method was 0.10 eV off on average, or 10% of the gap (42% at worst), and mostly too high, where guessing mid-gap is 31% off. That passed our mark. It gave no value for 2 more. The tests of the method as it's run here weren't blind: the calculation, and our rules for which values count, were refined after results on those cases had been seen, though nothing was fitted to them. Localised holes have come out over 1 eV too deep, which for Li in MgO is over 150% of the measured depth."}, "values": {"host_band_gap_eV": 6.87, "stable_charges": [1, 0, -1, -2, -3, -4], "further_charges_may_be_stable": true, "transition_levels": [{"charges": "+1/0", "above_valence_band_eV": 1.36, "below_conduction_band_eV": 5.52}, {"charges": "0/-1", "above_valence_band_eV": 4.86, "below_conduction_band_eV": 2.01}, {"charges": "-1/-2", "above_valence_band_eV": 4.92, "below_conduction_band_eV": 1.95}, {"charges": "-2/-3", "above_valence_band_eV": 5.83, "below_conduction_band_eV": 1.04}, {"charges": "-3/-4", "above_valence_band_eV": 6.18, "below_conduction_band_eV": 0.69}], "capture_of_a_carrier": {"charge_before": -1, "captures": "hole", "zero_phonon_line_eV": 4.86, "relaxation_energy_eV": 1.6, "mean_phonon_energy_meV": 72, "huang_rhys_factor": 22.2, "classical_barrier_to_nonradiative_capture_eV": 1.67, "emission_peak_if_radiative_eV": 3.26, "emission_width_at_300_K_eV": 0.85}}}}, "formation_energy_from_the_elements_in_mid_gap": {"about": "The guest comes from its element at 0 K, and any atom that it replaces returns to its own, so no compound limits their chemical potentials. The Fermi level is in the middle of HSE06's gap, and each method has its own lowest charge there. The elements have r²SCAN's structures and magnetic orders in each method, but for weak moments and moves worth under 0.05 eV, and any change that r²SCAN found in a larger supercell is added in each. Unless it's noted otherwise, the r²SCAN and rev-vdW-DF2 values are VASP's, shifted by our DFT code's difference from it on single points in r²SCAN. The HSE06 value comes from the same code and supercells as its levels, with no dispersion forces. The rev-vdW-DF2 value comes from single points in VASP on r²SCAN's structures and spins, at each charge within 0.5 eV of the lowest in r²SCAN. HSE06's and rev-vdW-DF2's formation energies haven't been checked against measurements.", "r²SCAN": {"program": "VASP, shifted towards our DFT code", "charge": 0, "energy_eV": 5.97}, "HSE06": {"program": "our DFT code", "charge": 0, "energy_eV": 5.83, "by_charge_with_fermi_level_at_valence_band_top_eV": {"+1": 5.39, "0": 5.83, "−2": 14.34, "−3": 19.6, "−4": 25.05}}, "rev-vdW-DF2": {"program": "VASP, shifted towards our DFT code", "charge": 0, "energy_eV": 5.19}, "agreement": {"on_the_sign": "they agree", "spread_eV": 0.78, "spread_as_percent_of_the_mean_size": 14}}, "explaining_quantities": {"about": "These are for the first supercell, and the charges that came out stable, except those whose energy is only an estimate. Each functional relaxes from the last one's structure, and stops once it's predicted to gain under 8 meV more (16 in r²SCAN, after its first step), so distances may be a few hundredths of an Å off its own minimum, or still the last one's. One k-point can split bonds that should be equal, by as much as 6% for a soft centre in a narrow gap, and so a splitting of that size doesn't show a real distortion. A guest's move off its site may be false too. Orbitals are Kohn–Sham ones at the supercell's one k-point, which misses the band edges, and count from that functional's own valence-band top with no correction for the cell's charge, so they aren't transition levels. The nearest atoms needn't all be bonded.", "host_band_edges_on_r²SCAN's_structure_with_the_mean_potentials_aligned": {"r²SCAN": {"valence_band_top_eV": 0.0}, "HSE06": {"valence_band_top_eV": -0.69, "conduction_band_bottom_eV": 5.08}}, "host_static_permittivity_in_r²SCAN_principal_values": [7.8, 7.8, 7.8], "r²SCAN": {"moments_and_shares": "within VASP's atomic spheres", "nearest_atoms_of_the_replaced_atom_Å": {"N": [1.73, 1.73, 1.74, 1.74]}, "by_charge": {"+1": {"nearest_atoms_Å": {"N": [1.38, 1.41, 1.41, 2.55]}, "guest_off_its_site_Å": 0.69, "largest_move_of_a_host_atom_Å": 0.33, "percent_of_the_trapped_carrier_on_the_guest": 0}, "0": {"nearest_atoms_Å": {"N": [1.52, 1.54, 1.54, 1.54]}, "guest_off_its_site_Å": 0.03, "largest_move_of_a_host_atom_Å": 0.22, "the_cell's_moment_μB": 0, "highest_filled_orbital": {"eV": -0.16, "percent_on_the_guest": 0}, "lowest_empty_orbital": {"eV": 4.61, "percent_on_the_guest": 22}}, "-1": {"nearest_atoms_Å": {"N": [1.44, 1.46, 1.46, 2.4]}, "guest_off_its_site_Å": 0.5, "largest_move_of_a_host_atom_Å": 0.2, "the_cell's_moment_μB": 1, "moment_on_the_guest_μB": 0.46, "highest_filled_orbital": {"eV": 2.41, "percent_on_the_guest": 50}, "lowest_empty_orbital": {"eV": 4.54, "percent_on_the_guest": 47}}, "-2": {"nearest_atoms_Å": {"N": [1.5, 1.51, 1.52], "Si": [1.95]}, "guest_off_its_site_Å": 0.91, "largest_move_of_a_host_atom_Å": 0.26, "the_cell's_moment_μB": 0, "highest_filled_orbital": {"eV": 1.79, "percent_on_the_guest": 38}, "lowest_empty_orbital": {"eV": 5.22, "percent_on_the_guest": 12}}, "-3": {"nearest_atoms_Å": {"N": [1.46, 1.46, 2.49], "Si": [1.94]}, "guest_off_its_site_Å": 0.93, "largest_move_of_a_host_atom_Å": 0.89, "the_cell's_moment_μB": 1, "moment_on_the_guest_μB": 0.45, "highest_filled_orbital": {"eV": 2.62, "percent_on_the_guest": 54}, "lowest_empty_orbital": {"eV": 4.87, "percent_on_the_guest": 47}}, "-4": {"nearest_atoms_Å": {"N": [1.53, 1.54], "Si": [1.87, 1.88]}, "guest_off_its_site_Å": 1.37, "largest_move_of_a_host_atom_Å": 0.85, "the_cell's_moment_μB": 0, "highest_filled_orbital": {"eV": 1.91, "percent_on_the_guest": 32}, "lowest_empty_orbital": {"eV": 5.29, "percent_on_the_guest": 4}}}}, "HSE06": {"moments_and_shares": "Hirshfeld's and Voronoi's, in our DFT code", "nearest_atoms_of_the_replaced_atom_Å": {"N": [1.73, 1.73, 1.74, 1.74]}, "by_charge": {"+1": {"nearest_atoms_Å": {"N": [1.37, 1.4, 1.4, 2.54]}, "guest_off_its_site_Å": 0.67, "largest_move_of_a_host_atom_Å": 0.33, "the_cell's_moment_μB": 1, "moment_on_the_guest_μB": 0.0, "highest_filled_orbital": {"eV": -0.35, "percent_on_the_guest": 0}, "lowest_empty_orbital": {"eV": 2.27, "percent_on_the_guest": 0}}, "0": {"no_atom_moved_in_this_functional": true, "nearest_atoms_Å": {"N": [1.52, 1.54, 1.54, 1.54]}, "guest_off_its_site_Å": 0.03, "largest_move_of_a_host_atom_Å": 0.22, "the_cell's_moment_μB": 0, "highest_filled_orbital": {"eV": -0.18, "percent_on_the_guest": 0}, "lowest_empty_orbital": {"eV": 5.53, "percent_on_the_guest": 8}}, "-2": {"nearest_atoms_Å": {"N": [1.5, 1.51, 1.52], "Si": [1.95]}, "guest_off_its_site_Å": 0.91, "largest_move_of_a_host_atom_Å": 0.27, "the_cell's_moment_μB": 0, "highest_filled_orbital": {"eV": 1.8, "percent_on_the_guest": 36}, "lowest_empty_orbital": {"eV": 6.05, "percent_on_the_guest": 4}}, "-3": {"nearest_atoms_Å": {"N": [1.45, 1.45, 2.5], "Si": [1.94]}, "guest_off_its_site_Å": 0.94, "largest_move_of_a_host_atom_Å": 0.89, "the_cell's_moment_μB": 1, "moment_on_the_guest_μB": 0.56, "highest_filled_orbital": {"eV": 2.76, "percent_on_the_guest": 49}, "lowest_empty_orbital": {"eV": 5.62, "percent_on_the_guest": 38}}, "-4": {"nearest_atoms_Å": {"N": [1.52, 1.53], "Si": [1.88, 1.88]}, "guest_off_its_site_Å": 1.35, "largest_move_of_a_host_atom_Å": 0.85, "the_cell's_moment_μB": 0, "highest_filled_orbital": {"eV": 2.01, "percent_on_the_guest": 31}, "lowest_empty_orbital": {"eV": 6.1, "percent_on_the_guest": 2}}}}, "DD-RSH-CAM": {"moments_and_shares": "Hirshfeld's and Voronoi's, in our DFT code", "nearest_atoms_of_the_replaced_atom_Å": {"N": [1.73, 1.74, 1.74, 1.74]}, "by_charge": {"+1": {"nearest_atoms_Å": {"N": [1.37, 1.4, 1.4, 2.57]}, "guest_off_its_site_Å": 0.68, "largest_move_of_a_host_atom_Å": 0.33, "the_cell's_moment_μB": 1, "moment_on_the_guest_μB": 0.0, "highest_filled_orbital": {"eV": -0.35, "percent_on_the_guest": 1}, "lowest_empty_orbital": {"eV": 3.81, "percent_on_the_guest": 0}}, "0": {"no_atom_moved_in_this_functional": true, "nearest_atoms_Å": {"N": [1.52, 1.54, 1.54, 1.54]}, "guest_off_its_site_Å": 0.03, "largest_move_of_a_host_atom_Å": 0.22, "the_cell's_moment_μB": 0, "highest_filled_orbital": {"eV": -0.2, "percent_on_the_guest": 0}, "lowest_empty_orbital": {"eV": 6.62, "percent_on_the_guest": 8}}, "-1": {"nearest_atoms_Å": {"N": [1.44, 1.46, 1.46, 2.43]}, "guest_off_its_site_Å": 0.5, "largest_move_of_a_host_atom_Å": 0.21, "the_cell's_moment_μB": 1, "moment_on_the_guest_μB": 0.53, "highest_filled_orbital": {"eV": 2.6, "percent_on_the_guest": 42}, "lowest_empty_orbital": {"eV": 6.46, "percent_on_the_guest": 35}}, "-2": {"nearest_atoms_Å": {"N": [1.5, 1.51, 1.52], "Si": [1.95]}, "guest_off_its_site_Å": 0.92, "largest_move_of_a_host_atom_Å": 0.26, "the_cell's_moment_μB": 0, "highest_filled_orbital": {"eV": 1.88, "percent_on_the_guest": 36}, "lowest_empty_orbital": {"eV": 7.15, "percent_on_the_guest": 4}}, "-3": {"nearest_atoms_Å": {"N": [1.45, 1.46, 2.51], "Si": [1.94]}, "guest_off_its_site_Å": 0.94, "largest_move_of_a_host_atom_Å": 0.89, "the_cell's_moment_μB": 1, "moment_on_the_guest_μB": 0.58, "highest_filled_orbital": {"eV": 2.79, "percent_on_the_guest": 49}, "lowest_empty_orbital": {"eV": 6.88, "percent_on_the_guest": 31}}, "-4": {"nearest_atoms_Å": {"N": [1.52, 1.53], "Si": [1.88, 1.88]}, "guest_off_its_site_Å": 1.35, "largest_move_of_a_host_atom_Å": 0.85, "the_cell's_moment_μB": 0, "highest_filled_orbital": {"eV": 2.1, "percent_on_the_guest": 32}, "lowest_empty_orbital": {"eV": 7.2, "percent_on_the_guest": 2}}}}}, "structure": {"host": {"relaxed_in": "r²SCAN", "relaxed_by": "our DFT code", "cell": {"a": 7.606, "c": 2.906}, "sites": [["Si", "6h", 0.1754, 0.406, 0.25], ["N", "2c", "1/3", "2/3", 0.25], ["N", "6h", 0.3303, 0.2991, 0.25]], "starting_structure": "a measured one from the Crystallography Open Database"}, "defect_in_r²SCAN": {"supercell_vectors_Å": [[3.803, -6.587, 5.812], [-7.606, 0.0, 5.812], [-3.803, -6.587, -5.812]], "the_16_nearest_atoms_from_the_guest_by_charge_Å": {"+1": [["N", 1.37, -0.12, 0.0], ["N", -0.69, 0.02, 1.22], ["N", -0.69, 0.01, -1.23], ["N", 0.19, 2.54, 0.0], ["Si", -2.26, -0.87, 1.41], ["Si", -2.26, -0.87, -1.41], ["Si", 2.37, -0.49, 1.47], ["Si", 2.38, -0.49, -1.46], ["Si", 0.01, 0.67, -2.79], ["Si", 0.0, 0.67, 2.8], ["N", -2.29, -1.84, 0.0], ["N", 1.56, -0.01, 2.9], ["N", 1.58, -0.02, -2.9], ["N", -2.63, 2.44, 0.0], ["Si", 1.79, 3.15, 0.0], ["N", 0.16, 2.4, -2.77]], "0": [["N", 0.16, 1.51, 0.0], ["N", 1.41, -0.62, 0.0], ["N", -0.73, -0.44, 1.28], ["N", -0.73, -0.45, -1.28], ["Si", -0.01, 0.03, 2.84], ["Si", -0.01, 0.02, -2.84], ["Si", 1.74, 2.3, 0.01], ["Si", -1.19, 2.66, 0.0], ["Si", 2.33, -1.13, -1.43], ["Si", 2.32, -1.13, 1.44], ["Si", -2.17, -1.49, -1.4], ["Si", -2.17, -1.49, 1.4], ["N", -2.63, 1.74, 0.0], ["N", -2.19, -2.48, 0.0], ["N", 1.56, -0.69, -2.91], ["N", 1.54, -0.72, 2.92]], "-1": [["N", 0.0, 1.42, 0.28], ["N", 1.23, -0.73, 0.3], ["N", -0.92, -0.55, -0.99], ["N", -1.17, -0.62, 2.0], ["Si", -0.22, -0.12, -2.52], ["Si", 1.56, 2.2, 0.39], ["Si", 2.15, -1.28, -1.09], ["Si", -1.39, 2.5, 0.38], ["N", 1.34, -0.84, -2.55], ["Si", -2.34, -1.62, -0.96], ["Si", 2.04, -1.25, 1.81], ["N", -0.04, 1.6, -2.57], ["N", 2.4, 1.8, -1.07], ["N", -2.84, 1.58, 0.39], ["Si", -0.3, -0.15, 3.3], ["Si", -2.42, -1.65, 1.91]], "-2": [["N", -0.15, 1.35, 0.65], ["N", -1.22, -0.66, -0.58], ["N", 1.08, -0.85, 0.65], ["Si", -0.28, -0.16, -1.93], ["Si", 2.01, -1.39, -0.72], ["Si", 1.39, 2.13, 0.76], ["N", 1.21, -1.0, -2.19], ["N", -0.2, 1.56, -2.22], ["N", -1.33, -0.72, 2.38], ["N", 2.26, 1.74, -0.69], ["Si", -1.53, 2.4, 0.74], ["Si", -2.56, -1.73, -0.57], ["Si", 1.86, -1.34, 2.16], ["Si", 1.4, 2.18, -2.14], ["N", -3.0, 1.49, 0.76], ["N", 2.22, 1.72, 2.24]], "-3": [["N", 1.02, -0.89, 0.55], ["N", -0.25, 1.32, 0.57], ["Si", -0.58, -0.22, -1.83], ["N", -2.14, -0.48, -1.18], ["Si", 1.84, -1.5, -0.86], ["Si", 1.27, 2.12, 0.61], ["N", 0.93, -1.11, -2.27], ["N", -0.4, 1.46, -2.3], ["N", -1.53, -0.87, 2.19], ["N", 2.09, 1.67, -0.86], ["Si", -1.7, 2.3, 0.6], ["Si", 1.74, -1.43, 2.04], ["Si", 1.21, 2.08, -2.31], ["N", 2.07, 1.63, 2.08], ["N", -3.15, 1.37, 0.62], ["Si", -0.66, -0.4, 3.48]], "-4": [["N", -0.87, 1.08, 0.65], ["N", 0.42, -1.39, 0.53], ["Si", -0.85, -0.37, -1.63], ["Si", 0.74, 1.67, 0.44], ["Si", 1.33, -1.8, -0.9], ["N", 1.76, 1.67, -1.05], ["N", -2.32, -0.86, -1.13], ["N", 0.45, -1.37, -2.32], ["N", -0.81, 1.22, -2.34], ["N", 1.58, 1.39, 1.97], ["Si", 1.26, -1.76, 1.97], ["Si", -2.26, 2.03, 0.51], ["N", -2.04, -1.11, 2.1], ["Si", 0.77, 1.9, -2.43], ["N", 2.91, -1.06, -0.94], ["Si", 3.14, 0.67, -0.98]]}}}, "notes": {"on all the methods": ["Charges from +2 to −4 were calculated, in a supercell of 84 atoms whose images lie 9.6 Å apart. There, at one mean-value k-point, away from Γ, VASP relaxed 61 defect structures with PBEsol, and then, with r²SCAN, the best at each charge that the defect held. A relaxation stops, often at its first step in the second functional, once it is predicted to gain under 4 meV more in the first or 8 meV in the second (16 after its first step), and that gain is counted. One that runs out of steps may have up to 50 meV left. The size correction (after Kumagai and Oba) uses a static permittivity of 7.7 to 7.8 by axis. Of the structures in PBEsol, 28 began from random distortions, at charges of 0, −1 and −2. Where PBEsol left other forms near the best there, the lowest few were relaxed in r²SCAN too. Last, four in PBEsol began from the best structure of a nearby charge. That stage found no clearly lower state that is counted. After all that, two more structures were supplied, since other runs of ours suggested a lower state or a further stable charge. At −3 and −4 there were two from a separate search of ours for the same defect, in r²SCAN and HSE06, whose moves of the atoms were copied from a wider supercell. Each was relaxed in r²SCAN in the first supercell and, if it was sound there, in the larger one, which decides. At −3 and −4 it gave the only state that the defect holds by itself in r²SCAN. This study's search in PBEsol hadn't reached −3 and −4. No such find was supplied at other charges, whose changes in the larger supercell stay as they were.", "An electron that might trap itself beside it wasn't sought.", "Only the nearest neighbours are listed, so longer bonds may be left out.", "Every value leaves out spin–orbit coupling, which in r²SCAN hardly changes the host's gap.", "The host was relaxed with its symmetry kept. On a coarser k-mesh that both codes took, VASP's gap with the supercell's PAW files differs from our DFT code's in HSE06 by −0.003 eV (−0.1%), and in DD-RSH-CAM by +0.005 eV (+0.1%).", "DD-RSH-CAM's share of exact exchange comes from the electronic permittivity in r²SCAN, and wasn't made self-consistent. Fitted to the screening in the random-phase approximation on r²SCAN's bands, its inverse range is 1.46 Å⁻¹.", "The search can still miss a lower structure. In 91 settled defects of a random sample, twelve further random starting structures at each charge that they held lowered the least energy at some Fermi level by over 0.1 eV in 11, in r²SCAN's first supercell. The median of those falls was 0.4 eV (17% of the gap), and the largest 1.9 eV. Counting unstable charges too, 27 of 424 states fell by over 0.1 eV. This record's values include no such further random structures.", "To scale any error here, 0.1 eV is 1.7% of this crystal's gap in HSE06. The tests and other runs of ours that the methods' notes cite mostly used earlier builds of the programs."], "on r²SCAN": ["Unless it is said below, a deep level stays put while those edges move, so its depth changes by that edge's shift.", "With r²SCAN, VASP also relaxed the states that are stable or nearly so in a larger supercell, of 168 atoms whose images lie 13.2 Å apart, and corrected them likewise. That changed their energies by +0.02 eV at +1 with the hole trapped, −0.04 eV at 0, 0.00 eV at −1, +0.05 eV at −2, +0.22 eV at −3 and +0.08 eV at −4. The results include those changes, while the structures and the relaxation that follows a capture are the first cell's. Any other charge takes the change of the nearest one that was repeated without a trapped carrier. Counting from the valence-band top, the first cell alone gave (+1/0) at 0.86 eV; (0/−1) at 4.19 eV; (−1/−2) at 4.32 eV; (−2/−3) at 5.03 eV; (−3/−4) at 5.74 eV. A still larger cell might move (−2/−3) and (−3/−4) by up to as much again, either way.", "At the level (+1/0) the hole is localised on a single N (one with 1 C and 2 Si neighbours). Its energy is taken from the orbital that it empties, in the distorted cell with that orbital filled, since r²SCAN would spread it out, and moves with the valence-band top from r²SCAN to HSE06.", "At a charge of 0, it has 4 N at 1.53 Å, where Si had 4 N at 1.73 Å. At a charge of −1, with one unpaired electron and 71% of the atoms' spin on one C, it has 3 N at 1.45 Å, where Si had 4 N at 1.73 Å (of which 1 N is now 2.40 Å away), and lies 0.5 Å off the site. At a charge of −2, it has 3 N at 1.51 Å, where Si had 4 N at 1.73 Å (of which 1 N is now 2.82 Å away), and lies 0.9 Å off the site. At a charge of −3, with one unpaired electron and 75% of the atoms' spin on one C, it has 2 N at 1.46 Å, where Si had 4 N at 1.73 Å (of which 2 N are now 2.49 to 2.81 Å away), and lies 0.9 Å off the site, and one N atom has moved 0.9 Å away from the defect's site. At a charge of −4, it has 2 N at 1.54 Å, where Si had 4 N at 1.73 Å (of which 2 N are now 2.72 to 3.14 Å away), and lies 1.4 Å off the site, and one Si atom has moved 0.9 Å towards the defect's site. At a charge of +1 the defect has the localised hole. 71% of its orbital is on one N, with 14% in all on two more N nearby. The first N's bond to C, of 1.52 Å, lengthens by 1.03 Å, and its 2 bonds to Si, of 1.77 Å, shorten by 0.06 Å. The N moves 0.47 Å relative to those neighbours. A bond breaks between one C and one N, which part from 1.52 to 2.55 Å.", "Of that relaxation, 0.23 eV is the correction for the cell's size, mostly for the ions' polarisation beyond it. The motion and its forces are only those within the cell. By the forces that set off that motion, the phonons' mean energy is 66 meV, and so the Huang–Rhys factor is 22. That makes the band 0.72 eV wide at half its height in the cold, and 0.78 eV at 300 K. The two states' parabolas cross 1.4 eV up, which is the classical barrier to capture without light. Any error in HSE06's gap passes into these energies. Stiff modes rule the phonons' mean energy, so the Huang–Rhys factor is a lower bound. The hole is taken from its band's edge, though by this method it first traps itself in this crystal, by 0.16 eV, which would lower the zero-phonon line by as much. In our tests of an earlier version of this method in GaN, emission peaks were 0.15 to 0.9 eV too low, or 4 to 26% of its gap.", "That near the conduction-band bottom, and at so high a charge, (−3/−4) may not lie in the gap at all, given the error of the correction for the cell's size. The study stops at a charge of −4, though the defect may have room for more electrons. So a level may be missing, and the formation energy too high where the Fermi level is high.", "By this method a hole also traps itself in the perfect crystal, by 0.16 eV, so no more than the rest of its depth binds it to the defect.", "By these runs that charge is never stable, and in a larger cell the defect may not keep it.", "N₂ is taken as no richer than at 1000 K and 1 bar, and all else is at 0 K.", "The size correction reaches 4.2 eV in the first supercell, so the energy at a charge of −3 and −4 is less sure. By this method, the last electron at a charge of −4 is bound hardly more deeply, if at all, than one that traps itself in the perfect crystal, which gains perhaps 0.28 eV with its self-interaction avoided. So it may belong or pass to the host, and that charge may not be stable. The charge −1 is stable by only 0.07 eV, which is within this method's error, so it may not be stable at all. HSE06 often makes so wide a gap too narrow, by a few tenths of an eV or, in the widest, by over 2 eV, so levels may lie further from one edge or both than is given, and one just inside the true gap may be missed. The edges' error also passes into the formation energies of charged states, and of those with a shallow or localised carrier.", "The chemical potentials rest on energies at 0 K in r²SCAN, by our DFT code, of the elements, the host and any competing phases, each relaxed within its symmetry and searched for lower magnetic states in small cells. Those phases were picked from lists of known and predicted crystals by earlier calculations and learned potentials' estimates, so one may have been missed. Unmeasured cells that seem to be only the host with a little of the guest weren't counted."], "on HSE06": ["Our DFT code then relaxed the perfect cell and nine of the defect's structures in HSE06, on the same lattice. The perfect cell's atoms hardly moved. The valence-band top and the gap of 5.77 eV are HSE06's by our DFT code for the crystal's own cell, whose atoms were relaxed likewise, but on a k-mesh and with its symmetry kept. That hardly changed the gap.", "At each structure's end our DFT code searched for a lower electronic state, with the net spin free. The atoms were held in that search, so it can miss a state that is lower only once they have moved. For the states that count it found none more than 0.03 eV lower.", "Last, this hybrid relaxed the defect straight from each supplied structure. At −3 and −4 that gave the state that counts, whose gain on relaxing is from there.", "With r²SCAN, VASP also relaxed the states that are stable or nearly so in a larger supercell, of 168 atoms whose images lie 13.2 Å apart, and corrected them likewise. That changed their energies by +0.02 eV at +1, −0.04 eV at 0, 0.00 eV at −1, +0.05 eV at −2, +0.22 eV at −3 and +0.08 eV at −4. HSE06 wasn't run in that cell, and its energies at those charges are given the same changes. A still larger cell might move a level by up to as much again, either way. Any other charge takes the change of the nearest one that was repeated without a trapped carrier. Where its own hole is spread and not trapped, that state takes the change of the one without it.", "As the Fermi level rises through the gap, the defect's charge goes from +1 to 0, then −2, then −3, then −4. (+1/0) lies 0.44 eV above the valence-band top and 5.33 eV below the conduction-band bottom. (0/−2) lies 4.25 eV above the valence-band top and 1.51 eV below the conduction-band bottom. It takes more than one electron at once, but there the charge −1 lies 0.05 eV higher, so near that a negative U isn't shown. (−2/−3) lies 5.26 eV above the valence-band top and 0.50 eV below the conduction-band bottom. (−3/−4) lies 5.45 eV above the valence-band top and 0.32 eV below the conduction-band bottom.", "That study's energy at a charge of +1 isn't plain r²SCAN's, whose self-interaction tends to spread a carrier. The trapped hole's energy is taken from its orbital, as calculated in the same structure without that carrier.", "At a charge of 0, it has 4 N at 1.53 Å, where Si had 4 N at 1.73 Å. At a charge of −2, it has 3 N at 1.51 Å, where Si had 4 N at 1.73 Å (of which 1 N is now 2.83 Å away), and lies 0.9 Å off the site. At a charge of −3, with one unpaired electron and 56% of the atoms' spin on one C, it has 2 N at 1.45 Å, where Si had 4 N at 1.73 Å (of which 2 N are now 2.50 to 2.82 Å away), and lies 0.9 Å off the site, and one N atom has moved 0.9 Å away from the defect's site. At a charge of −4, it has 2 N at 1.52 Å, where Si had 4 N at 1.73 Å (of which 2 N are now 2.73 to 3.15 Å away), and lies 1.4 Å off the site, and one Si atom has moved 0.8 Å towards the defect's site.", "The defect's own relaxation in HSE06 gained 0.01 eV at +2, 0.01 eV at +1, 0.00 eV at 0, 0.01 eV at −1, 0.00 eV at −2, 0.01 eV at −3 and 0.01 eV at −4. With self-interaction taken out, the study in r²SCAN traps a hole 0.80 eV from the valence-band top, at a charge of +1. Methods can differ by half an eV or more on such a carrier, even on one structure.", "The following capture's numbers are only for information, and aren't settled, since one of its two states isn't counted as stable. At a charge of −2 the defect can capture a hole from the valence-band top, which frees 4.20 eV. The atoms then move, by 2.3 amu^½ Å in mass-weighted distance, and give 1.92 eV to phonons, so the emission peaks at 2.28 eV. Of that relaxation, 0.21 eV is the correction for the cell's size, mostly for the ions' polarisation beyond it. The motion and its forces are only those within the cell. By the forces that set off that motion, the phonons' mean energy is 92 meV, and so the Huang–Rhys factor is 21. That makes the band 0.99 eV wide at half its height in the cold, and 1.02 eV at 300 K. The two states' parabolas cross 0.67 eV up, which is the classical barrier to capture without light. Any error in HSE06's gap passes into these energies. This capture is at the level (−1/−2), 4.20 eV above the valence-band top and 1.56 eV below the conduction-band bottom. That isn't among the levels above, since the state at a charge of −1 misses being stable by 0.05 eV where it comes nearest. In that state, with one unpaired electron and 51% of the atoms' spin on one C, it has 3 N at 1.45 Å, where Si had 4 N at 1.73 Å (of which 1 N is now 2.41 Å away), and lies 0.5 Å off the site.", "The study stops at a charge of −4, though the defect may have room for more electrons. So a level may be missing where the Fermi level is high.", "The charge −3 is stable by only 0.10 eV, which is within this method's error, so it may not be stable at all. In the study in r²SCAN, the last electron at a charge of −4 is bound hardly more deeply, if at all, than one that traps itself in the perfect crystal, which gains perhaps 0.28 eV with its self-interaction avoided. So it may belong or pass to the host, and that charge may not be stable. HSE06 often makes so wide a gap too narrow, by a few tenths of an eV or, in the widest, by over 2 eV, so levels may lie further from one edge or both than is given, and one just inside the true gap may be missed.", "The search can miss holes that are trapped on separate anions, and the hybrid was given a further start for them only where its notes say so, on one choice of atoms. So a state with several holes may lie lower than any here, by some tenths of an eV or more, which would move or add levels on the valence band's side."], "on DD-RSH-CAM": ["Our DFT code then relaxed the perfect cell and nine of the defect's structures in DD-RSH-CAM, on the same lattice. The perfect cell's atoms moved by up to 0.01 Å, which gained 0.00 eV, and the defect's structures were given the same moves beforehand. The valence-band top and the gap of 6.87 eV are DD-RSH-CAM's by our DFT code for the crystal's own cell, whose atoms were relaxed likewise, but on a k-mesh and with its symmetry kept. That hardly changed the gap. DD-RSH-CAM's share of exact exchange falls from 100% at short range to 25% at long range, which is the inverse of the crystal's electronic permittivity, and is half way between at 0.3 Å.", "At each structure's end our DFT code searched for a lower electronic state, with the net spin free. The atoms were held in that search, so it can miss a state that is lower only once they have moved. For the states that count it found none more than 0.03 eV lower.", "Last, this hybrid relaxed the defect straight from each supplied structure. At −3 and −4 that gave the state that counts, whose gain on relaxing is from there.", "With r²SCAN, VASP also relaxed the states that are stable or nearly so in a larger supercell, of 168 atoms whose images lie 13.2 Å apart, and corrected them likewise. That changed their energies by +0.02 eV at +1, −0.04 eV at 0, 0.00 eV at −1, +0.05 eV at −2, +0.22 eV at −3 and +0.08 eV at −4. DD-RSH-CAM wasn't run in that cell, and its energies at those charges are given the same changes. A still larger cell might move a level by up to as much again, either way. Any other charge takes the change of the nearest one that was repeated without a trapped carrier. Where its own hole is spread and not trapped, that state takes the change of the one without it.", "As the Fermi level rises through the gap, the defect's charge goes from +1 to 0, then −1, then −2, then −3, then −4. (+1/0) lies 1.36 eV above the valence-band top and 5.52 eV below the conduction-band bottom. (0/−1) lies 4.86 eV above the valence-band top and 2.01 eV below the conduction-band bottom. (−1/−2) lies 4.92 eV above the valence-band top and 1.95 eV below the conduction-band bottom. (−2/−3) lies 5.83 eV above the valence-band top and 1.04 eV below the conduction-band bottom. (−3/−4) lies 6.18 eV above the valence-band top and 0.69 eV below the conduction-band bottom.", "That puts (+1/0) 4.96 eV, (0/−1) 1.54 eV, (−1/−2) 1.40 eV, (−2/−3) 0.56 eV and (−3/−4) 0.17 eV below HSE06's conduction-band bottom. That study's energy at a charge of +1 isn't plain r²SCAN's, whose self-interaction tends to spread a carrier. The trapped hole's energy is taken from its orbital, as calculated in the same structure without that carrier.", "At a charge of 0, it has 4 N at 1.53 Å, where Si had 4 N at 1.73 Å. At a charge of −1, with one unpaired electron and 53% of the atoms' spin on one C, it has 3 N at 1.45 Å, where Si had 4 N at 1.73 Å (of which 1 N is now 2.43 Å away), and lies 0.5 Å off the site. At a charge of −2, it has 3 N at 1.51 Å, where Si had 4 N at 1.73 Å (of which 1 N is now 2.85 Å away), and lies 0.9 Å off the site. At a charge of −3, with one unpaired electron and 58% of the atoms' spin on one C, it has 2 N at 1.45 Å, where Si had 4 N at 1.73 Å (of which 2 N are now 2.51 to 2.85 Å away), and lies 0.9 Å off the site, and one N atom has moved 0.9 Å away from the defect's site.", "At a charge of +2 it can rearrange, but the best such structure that was found misses being stable by 0.44 eV where it comes nearest: it has 3 N at 1.34 to 1.40 Å, where Si had 4 N at 1.73 Å (of which 1 N is now 2.10 Å away), and lies 0.5 Å off the site, and one N atom has moved 1.2 Å towards the defect's site, and two N have formed a bond of 1.48 Å.", "The defect's own relaxation in DD-RSH-CAM gained 0.03 eV at +2, 0.02 eV at +1, 0.00 eV at 0, 0.02 eV at −1, 0.01 eV at −2, 0.02 eV at −3 and 0.04 eV at −4. With self-interaction taken out, the study in r²SCAN traps a hole 0.80 eV from the valence-band top, at a charge of +1. Methods can differ by half an eV or more on such a carrier, even on one structure.", "At a charge of −1 the defect can capture a hole from the valence-band top, which frees 4.86 eV. The atoms then move, by 3.1 amu^½ Å in mass-weighted distance, and give 1.60 eV to phonons, so the emission peaks at 3.26 eV. Of that relaxation, 0.24 eV is the correction for the cell's size, mostly for the ions' polarisation beyond it. The motion and its forces are only those within the cell. By the forces that set off that motion, the phonons' mean energy is 72 meV, and so the Huang–Rhys factor is 22. That makes the band 0.80 eV wide at half its height in the cold, and 0.85 eV at 300 K. The two states' parabolas cross 1.7 eV up, which is the classical barrier to capture without light. Any error in DD-RSH-CAM's gap passes into these energies. Stiff modes rule the phonons' mean energy, so the Huang–Rhys factor is a lower bound. This hybrid's light, as it's calculated here, wasn't checked against measurement.", "The study stops at a charge of −4, though the defect may have room for more electrons. So a level may be missing where the Fermi level is high.", "The charge −1 is stable by only 0.03 eV, which is within this method's error, so it may not be stable at all. In the study in r²SCAN, the last electron at a charge of −4 is bound hardly more deeply, if at all, than one that traps itself in the perfect crystal, which gains perhaps 0.28 eV with its self-interaction avoided. So it may belong or pass to the host, and that charge may not be stable.", "The search can miss holes that are trapped on separate anions, and the hybrid was given a further start for them only where its notes say so, on one choice of atoms. So a state with several holes may lie lower than any here, by some tenths of an eV or more, which would move or add levels on the valence band's side."]}, "run_times": ["HSE06 single point, with a search for lower states, in our DFT code, 2 runs (84 atoms): 148 to 217 s each on 8 vCPUs (AMD EPYC).", "HSE06 relaxation, with a search for lower states, in our DFT code, 3 runs (84 atoms): 9 to 19 s each on one H200.", "HSE06 band edges of the host in our DFT code (14 atoms): 9 s on 16 vCPUs (AMD EPYC).", "HSE06 relaxation of the host's own cell in our DFT code (14 atoms): 15 s on 8 vCPUs (AMD EPYC).", "HSE06 band edges of the host in our DFT code (14 atoms): 36 s on 8 vCPUs (Intel Xeon).", "HSE06 relaxation, with a search for lower states, in our DFT code, 7 runs (84 atoms): 180 to 662 s each on 8 vCPUs (AMD EPYC, Intel Xeon).", "DD-RSH-CAM single point, with a search for lower states, in our DFT code (84 atoms): 264 s on 8 vCPUs (AMD EPYC).", "DD-RSH-CAM relaxation, with a search for lower states, in our DFT code, 2 runs (84 atoms): 12 to 21 s each on one H200.", "DD-RSH-CAM band edges of the host in our DFT code (14 atoms): 12 s on 16 vCPUs (AMD EPYC).", "DD-RSH-CAM relaxation of the host's own cell in our DFT code (14 atoms): 55 s on 8 vCPUs (Intel Xeon).", "DD-RSH-CAM band edges of the host in our DFT code (14 atoms): 49 s on 8 vCPUs (Intel Xeon).", "DD-RSH-CAM relaxation, with a search for lower states, in our DFT code (84 atoms): 32 s on one H100.", "DD-RSH-CAM relaxation, with a search for lower states, in our DFT code, 7 runs (84 atoms): 282 to 750 s each on 8 vCPUs (AMD EPYC, Intel Xeon).", "DD-RSH-CAM single point, with a search for lower states, in our DFT code (84 atoms): 16 s on one H200.", "HSE06 single point of a reference in our DFT code, 2 runs (2 to 4 atoms): 13 to 26 s each on 8 vCPUs (AMD EPYC).", "r²SCAN single point, with a search for lower states, in our DFT code, 7 runs (84 atoms): 30 to 101 s each on 8 vCPUs (AMD EPYC, Intel Xeon).", "r²SCAN single point of a reference in our DFT code, 2 runs (2 to 4 atoms): 3 to 4 s each on 8 vCPUs (AMD EPYC).", "G₀W₀ of the host in our DFT code (14 atoms): 8 s on 16 vCPUs (AMD EPYC).", "G₀W₀ of a doped supercell in our DFT code, 3 runs (84 atoms): 57 to 59 s each on 16 vCPUs (AMD EPYC)."]}